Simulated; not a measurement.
{"formula": "Ce2Ir4GeSi3", "space_group": "P-4m2", "property": "orbital make-up of the electronic states", "method": {"name": "r²SCAN, with Löwdin's projections of the states", "program": "our DFT code", "known_error": "In our tests on 61 crystals, our DFT code and VASP agreed within 0.05 eV on a centre and 1 point on a share nine times in ten, but another choice of orbitals often changes a share by 10 to 60% of itself, and typically moves a centre by 0.1 eV, or by 0.3 for an early metal's d and 0.7 for a metal's p."}, "notes": ["Our DFT code projects the states on free atoms' orbitals, made orthogonal by Löwdin's method, and our own script averages over energy, so counts and shares are approximate.", "A shell's centre is the mean energy of the middle 80% of its filled states, over all its element's atoms, and its marks are the means around their 10% and 90% points. Its count includes its share of the bonds, so a formally empty shell has one too.", "Energies are from the Fermi level, and states are counted down to −12 eV, or −17 for Ce 5d, Ge 4s, Ge 4p and Si 3p. A shell may have gaps between its marks, so its centre is a mean and needn't be a level. Weight in a distant band can pull a mark far out, and the centre too.", "Densities of states are of both spins, and are converged to about 5%, except beside narrow peaks and in dips. Those at the Fermi level are averaged over about 0.1 eV, so beside a steep edge they take in its tail.", "The rest of the states lies in shells that aren't named, such as most elements' outer s, or in no orbital, as between the atoms. Most metals' empty p shells aren't projected on, so their neighbours' counts and shares take in part of that weight.", "The d shell of Ce is wide enough to take in part of the neighbours' states, so its weight in the filled states and at the Fermi level can be too high.", "These states are calculated without spin–orbit coupling, which would split Ce 4f and Ir 5d.", "The remaining notes are on the crystal's structure and ground state.", "r²SCAN leaves the 4f electron of trivalent Ce at the Fermi level, which can make an insulator a metal. A partly filled 4f shell has several states in r²SCAN, and a calculation can end in one that is up to 0.1 eV per atom above the lowest.", "r²SCAN can give a metal moments that are too large, or that the real one lacks, and can choose the wrong order."], "caution": "The crystal's structure or ground state is in some doubt; see the notes after the results.", "structure": {"cell": {"a": 4.182, "c": 9.9}, "sites": [["Ce", "2g", 0, 0.5, 0.2551], ["Ir", "1a", 0, 0, 0], ["Ir", "1b", 0.5, 0.5, 0], ["Ir", "2g", 0, 0.5, 0.6317], ["Ge", "1c", 0.5, 0.5, 0.5], ["Si", "1d", 0, 0, 0.5], ["Si", "2g", 0, 0.5, 0.8722]], "relaxed_in": "r²SCAN", "starting_structure": "a calculated one from the Alexandria database"}, "values": {"filled_shells": {"Ce 5d": {"electrons_per_atom": 2.4, "centre_eV": -3.0, "lower_mark_eV": -8.1, "upper_mark_eV": -0.4}, "Ce 4f": {"electrons_per_atom": 1.1, "centre_eV": -0.62, "lower_mark_eV": -2.9, "upper_mark_eV": -0.1}, "Ir 5d": {"electrons_per_atom": 8.0, "centre_eV": -3.4, "lower_mark_eV": -5.9, "upper_mark_eV": -1.5}, "Ge 4s": {"electrons_per_atom": 1.3, "centre_eV": -9.53, "lower_mark_eV": -11.4, "upper_mark_eV": -3.7}, "Ge 4p": {"electrons_per_atom": 2.7, "centre_eV": -4.02, "lower_mark_eV": -7.6, "upper_mark_eV": -0.6}, "Si 3p": {"electrons_per_atom": 2.7, "centre_eV": -4.11, "lower_mark_eV": -6.6, "upper_mark_eV": -0.9}}, "states_at_the_fermi_level_per_eV_per_atom": 0.65, "mean_states_per_eV_per_atom_in_ranges_from_the_fermi_level": {"−1.5 to 0 eV": 0.61, "−0.3 to 0 eV": 0.66, "0 to 0.3 eV": 0.61, "0 to 1.5 eV": 1.89}, "shares_at_the_fermi_level_percent": {"Ce 4f": 52, "Ir 5d": 16, "Ce 5d": 13, "Si 3p": 10, "Ge 4p": 4, "the rest": 5}, "states_at_the_fermi_level_per_eV_per_atom_of_its_element": {"Ce 5d": 0.43, "Ce 4f": 1.71, "Ir 5d": 0.25, "Ge 4s": 0.02, "Ge 4p": 0.27, "Si 3p": 0.21}}, "ground_state": {"method": "r²SCAN", "program": "our DFT code", "energy_above_hull_meV_per_atom": 0, "magnetic_order": "antiferromagnetic", "kind_of_order_is_decided_in_this_method": false}, "notes_on_the_results": {"notes": ["Within 1.5 eV of the Fermi level the density of states, per eV and atom and averaged over about 0.1 eV, is highest (4.38) at +1.20 eV. It stays above half of that from +0.98 to +1.43 eV. Within 1.5 eV of the Fermi level it is lowest (0.43) at the lower end of that range.", "The remaining notes are on the crystal's structure and ground state.", "The magnetic order is undecided, since the lowest states are too close to rank with confidence."]}, "run_times": {"this_property": ["Our DFT code, r²SCAN single point with density of states (20 atoms, 243 k-points, 1,024-point k-mesh for the density of states, spin-polarised): 4.0 min on 16 vCPUs (Intel Xeon)."]}}